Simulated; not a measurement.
{"formula": "K2Li2TiS4", "space_group": "P4_2/mcm", "property": "refractive index and optical absorption", "method": {"name": "r²SCAN by independent particles, moved to HSE06's gap, without excitons, local fields, phonons or spin–orbit coupling", "program": "dft", "known_error": "In our tests on 54 crystals with direct gaps over 1.2 eV, it missed the refractive index measured below the gap by 3% on average, while Abbe numbers were about a quarter too high, and absorption near the edge was often only half the measured."}, "notes": ["The onsets share the error of HSE06's gap. In our tests on 150 semiconductors to which it gave 1 to 4 eV, HSE06 missed the measured gap by 0.3 eV on average, and was up to about 1 eV too narrow in ionic ones.", "The remaining notes are on the crystal's structure and ground state.", "The gap in r²SCAN is typically 20 to 30% too narrow, by our tests."], "values": {"refractive_index_at_long_wavelengths": 2.0, "electronic_permittivity": 4.02, "refractive_index_at_589_nm": 2.1, "birefringence_at_long_wavelengths": 0.004, "birefringence_at_589_nm": 0.004, "abbe_number": 14, "onset_of_direct_absorption_at_1_per_μm_eV": 3.6, "onset_above_band_gap_eV": 0.35, "onset_of_direct_absorption_at_10_per_μm_eV": 3.84, "direct_absorption_at_589_nm_per_μm": 0, "efficiency_of_an_ideal_solar_cell_0.5_μm_thick_by_direct_absorption_percent": 0.9}, "structure": {"cell": {"a": 5.827, "c": 12.797}, "sites": [["K", "4i", 0.2584, 0.2584, 0], ["Li", "4e", 0, 0.5, 0.25], ["Ti", "2b", 0, 0, 0.25], ["S", "8o", 0.2248, 0.2248, 0.3507]], "relaxed_in": "r²SCAN", "starting_structure": "a guess, made by putting other elements into another crystal's structure, and relaxing or resizing it with learned potentials"}, "ground_state": {"method": "r²SCAN", "program": "dft", "energy_above_hull_meV_per_atom": 0, "magnetic_order": "none"}, "notes_on_the_results": {"notes": ["Every transition is moved up by 0.74 eV, which makes the least direct gap 3.25 eV, as in HSE06. That is also its band gap.", "The transition across r²SCAN's least direct gap, at X, is forbidden or nearly so: its Kane energy 2|p|²/m is under 0.01 eV. The first transition at that point whose mean Kane energy is 1 eV or more lies 1.60 eV higher.", "Direct absorption that is under 1 per μm, but can still matter in a thick piece, begins at the least direct gap of 3.25 eV.", "Some polarisation reaches 1 per μm at 3.56 eV, and at 3.83 eV all of them do, a spread of 0.27 eV. By axis, it is first reached at 3.56 eV across c and 3.83 eV along c.", "Up to 10 eV, the mean ε₂, smoothed by 0.1 eV, has 5 peaks, of which the lowest in energy and the most prominent are 5.5 at 4.5 eV, 5.5 at 5.1 eV, 5.2 at 5.7 eV and 4.8 at 8.5 eV."]}, "run_times": {"this_property": ["HSE06 single point with band energies (18 atoms, 32 k-points, bands at 1 k-point): 16 s on 16 vCPUs (AMD EPYC).", "r²SCAN single point with independent-particle optics (18 atoms, 75 k-points, 150 bands, k·p interpolation between the k-points): 62 s on 4 vCPUs (AMD EPYC).", "r²SCAN single point with independent-particle optics (18 atoms, 75 k-points, 1 k-point for the optics, 46 empty bands): 18 s on 4 vCPUs (AMD EPYC).", "Together these used 9.6 vCPU-minutes."]}}